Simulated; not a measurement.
{"formula": "La2SiO5", "space_group": "P2_1/c", "property": "point defect", "of": {"defect": "F on O's site", "site": ["O", "4e", 0.112, 0.1269, 0.9531]}, "method": {"name": "HSE06 supercell at one k-point, with the atoms held where r²SCAN left them after a search in PBEsol, and corrected for its size", "program": "VASP 6.6.1, with our DFT code for the band gap and the permittivities, and pydefect 0.10.1 for the correction", "known_error": "Twenty donors' levels were 0.13 eV from measured ones on average, but the eight deeper than 0.1 eV were 0.3 off and the worst 1.2."}, "notes": ["Only the nearest neighbours are listed, so longer bonds may be left out.", "The remaining notes are on the crystal's structure and ground state.", "The gap in r²SCAN is typically 20 to 30% too narrow, by our tests."], "caution": "Some of these results are doubtful; see the notes after them.", "values": {"host_band_gap_eV": 6.24, "stable_charges": null, "transition_levels": [{"charges": "+1/0", "above_valence_band_eV": null, "below_conduction_band_eV": null}]}, "structure": {"cell": {"a": 9.307, "b": 7.591, "c": 7.023, "beta": 108.86}, "sites": [["La", "4e", 0.0106, 0.125, 0.233], ["La", "4e", 0.3895, 0.1566, 0.0947], ["Si", "4e", 0.299, 0.5755, 0.0421], ["O", "4e", 0.112, 0.1269, 0.9531], ["O", "4e", 0.1207, 0.6313, 0.9944], ["O", "4e", 0.2916, 0.0725, 0.3674], ["O", "4e", 0.3656, 0.0372, 0.7515], ["O", "4e", 0.4087, 0.7412, 0.0529]], "relaxed_in": "r²SCAN", "starting_structure": "a calculated one from the Materials Project"}, "ground_state": {"method": "r²SCAN", "program": "our DFT code", "energy_above_hull_meV_per_atom": 0, "magnetic_order": "none"}, "notes_on_the_results": {"notes": ["Charges from +1 to −3 were calculated, in a supercell of 64 atoms whose images lie 9.7 Å apart. There, at one mean-value k-point, away from Γ, VASP relaxed 19 defect structures with PBEsol, and then, with r²SCAN, the best at each charge that the defect held. A relaxation stops, often at its first step in the second functional, once it is predicted to gain under 4 meV more in the first or 8 meV in the second, and that gain is counted. One that runs out of steps may have up to 50 meV left. The size correction (after Kumagai and Oba) uses a static permittivity of 13.3 to 15.9 by axis. Of three sites it is on the one that is lowest at a charge of +1, by 0.77 and 1.18 eV in PBEsol. Its other charges were started only there, and on another site its levels may differ. Of the five sites that O has, only three were calculated.", "VASP then ran HSE06 on four of the defect's structures and on the perfect cell, with the atoms held. Those are the states that were stable in r²SCAN or might become so, and the hybrid hasn't tested any other charge. The valence-band top is the perfect cell's highest level, moved by r²SCAN's step from its k-point to the true top, and the gap of 6.2 eV is HSE06's by our DFT code.", "The study in r²SCAN has these doubts. At a charge of 0 the electron settles on La, whose empty 4f levels r²SCAN puts too low, so that charge's energy and levels aren't settled. A charge more negative than −1 would be unusual for this defect, and isn't counted. Its last electrons may be trapped on the host's atoms beside it. The hybrid ran only on its structures, so a level beside a charge of 0 and −2 isn't settled here either.", "As the Fermi level rises through the gap, the defect's charge seems to go from +1 to 0, then −2. (+1/0) isn't settled: at a charge of 0, the study in r²SCAN, with self-interaction taken out, traps its electron, and the hybrid binds it less than that study does, and by under 0.6 eV if at all, on a structure from that study. (0/−2) isn't settled: at a charge of 0, the study in r²SCAN, with self-interaction taken out, traps its electron, and the hybrid binds it less than that study does, and by under 0.6 eV if at all, on a structure from that study. The charge of −2 may not be stable at all, since the state at a charge of 0 may lie lower.", "Counting from the valence-band top, the study from r²SCAN's energies, in the same gap, has (+1/0) at 5.09 eV; (0/−2) unsettled at 6.10 eV; (−2/−3) at 6.23 eV. That study's energy at a charge of 0 isn't plain r²SCAN's, whose self-interaction tends to spread a carrier. The trapped electron's energy is taken from its orbital, as calculated in the same structure without that carrier. Not all of that study's levels are settled.", "At a charge of +1, it has 4 La at 2.50 to 2.59 Å and 4 O at 2.79 to 3.03 Å, where O had 4 La at 2.39 to 2.46 Å and 4 O at 2.88 to 3.06 Å. At a charge of −2, with one unpaired electron and 62% of the atoms' spin on two La, it has 3 La at 2.31 to 2.55 Å and 1 O at 2.68 Å, where O had 4 La at 2.39 to 2.46 Å and 1 O at 2.88 Å, and lies 0.8 Å off the site.", "With self-interaction taken out, the study in r²SCAN traps an electron 1.14 eV from the conduction-band bottom, at a charge of 0. Methods can differ by half an eV or more on such a carrier, even on one structure.", "Much of the conduction-band bottom lies on La, whose 4f levels r²SCAN misplaces, so the defect's levels are less sure than usual.", "These further numbers aren't settled. A state at a charge of 0 isn't counted, since a carrier is bound less than in r²SCAN with its self-interaction taken out. If it is counted, then by HSE06's own states, at +1, 0, −2 and −3, (+1/0) lies 0.37 eV below the conduction-band bottom, and (0/−2) lies 0.28 eV below the conduction-band bottom.", "HSE06 often makes so wide a gap too narrow, by a few tenths of an eV or, in the widest, by over 2 eV, so levels may lie further from one edge or both than is given, and one just inside the true gap may be missed.", "The remaining notes are on the crystal's structure and ground state.", "Learned potentials relaxed some other structures of this formula and put them higher, and DFT didn't calculate them, so one may still be lower."]}, "run_times": {"this_property": ["Our DFT code, r²SCAN single point (32 atoms, 24 k-points): 11 s on 4 vCPUs (AMD EPYC).", "Our DFT code, HSE06 single point with band energies (32 atoms, 12 k-points, bands at 4 k-points): 3.3 min on 16 vCPUs (AMD EPYC).", "Our DFT code, r²SCAN single point with band energies (32 atoms, 54 k-points, bands at 4 k-points): 13 s on 16 vCPUs (Intel Xeon).", "Our DFT code, r²SCAN DFPT Γ-point phonons, permittivity and Born charges with their ground state (32 atoms, 24 k-points, further k-points of its own for the field's response): 65 s on 16 vCPUs (AMD EPYC).", "pydefect, finite-size charge corrections, 31 runs: 2 to 5 s each on 4 vCPUs, summing to 75 s.", "Its runs, timed or not, include those on the perfect crystal, and the semilocal search for the defect's structures."]}}